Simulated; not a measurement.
{"formula": "ZnSn2", "space_group": "Fm-3m", "property": "orbital make-up of the electronic states", "method": {"name": "r²SCAN, with Löwdin's projections of the states", "program": "our DFT code", "known_error": "In our tests on 61 crystals, our DFT code and VASP agreed within 0.05 eV on a centre and 1 point on a share nine times in ten, but another choice of orbitals often changes a share by 10 to 60% of itself, and typically moves a centre by 0.1 eV, or by 0.3 for an early metal's d and 0.7 for a metal's p."}, "notes": ["Our DFT code projects the states on free atoms' orbitals, made orthogonal by Löwdin's method, and our own script averages over energy, so counts and shares are approximate.", "A shell's centre is the mean energy of the middle 80% of its filled states, over all its element's atoms, and its marks are the means around their 10% and 90% points. Its count includes its share of the bonds, so a formally empty shell has one too.", "In our tests against measurement (in arXiv:1505.05245 and arXiv:2007.11150), r²SCAN put the d states of Zn and Cd 1.6 to 3.2 eV too high.", "Energies are from the Fermi level, and states are counted down to −17 eV. A shell may have gaps between its marks, so its centre is a mean and needn't be a level. Weight in a distant band can pull a mark far out, and the centre too.", "Densities of states are of both spins, and are converged to about 5%, except beside narrow peaks and in dips. Those at the Fermi level are averaged over about 0.1 eV, so beside a steep edge they take in its tail.", "The rest of the states lies in shells that aren't named, such as most elements' outer s, or in no orbital, as between the atoms. Most metals' empty p shells aren't projected on, so their neighbours' counts and shares take in part of that weight.", "These states are calculated without spin–orbit coupling, which would split Sn 5p.", "The remaining notes are on the crystal's structure and ground state.", "r²SCAN puts grey tin, the reference for Sn, about 0.1 eV per atom too far below white tin, the metal (against the real difference in Mehl et al., arXiv:2010.07168). So a metal's formation energy can be about 0.1 eV too high for each Sn atom, as our fit to measured intermetallics also finds, with a wide scatter. That changes its energy above the hull only where elemental Sn is a competing phase."], "caution": "Some of these results are doubtful; see the notes after them.", "values": {"filled_shells": {"Zn 3d": {"electrons_per_atom": 10.0, "centre_eV": -7.9, "lower_mark_eV": -8.2, "upper_mark_eV": -7.6}, "Sn 5s": {"electrons_per_atom": 1.7, "centre_eV": -6.97, "lower_mark_eV": -10.0, "upper_mark_eV": -2.0}, "Sn 5p": {"electrons_per_atom": 2.7, "centre_eV": -3.35, "lower_mark_eV": -8.0, "upper_mark_eV": -0.7}}, "states_at_the_fermi_level_per_eV_per_atom": 0.31, "mean_states_per_eV_per_atom_in_ranges_from_the_fermi_level": {"−1.5 to 0 eV": 0.39, "−0.3 to 0 eV": 0.16, "0 to 0.3 eV": 0.3, "0 to 1.5 eV": 0.46}, "shares_at_the_fermi_level_percent": {"Sn 5p": 75, "Sn 5s": 16, "Zn 3d": 1, "the rest": 8}, "states_at_the_fermi_level_per_eV_per_atom_of_its_element": {"Zn 3d": 0.011, "Sn 5s": 0.076, "Sn 5p": 0.35}}, "structure": {"cell": {"a": 6.688}, "sites": [["Zn", "4a", 0, 0, 0], ["Sn", "8c", 0.25, 0.25, 0.25]], "relaxed_in": "r²SCAN", "starting_structure": "a calculated one from the Alexandria database"}, "ground_state": {"method": "r²SCAN", "program": "our DFT code", "energy_above_hull_meV_per_atom": 158, "magnetic_order": "none"}, "notes_on_the_results": {"notes": ["Averaged over about 0.1 eV, the curve that gives the ranges' means has 0.136 at its own Fermi level, so the figures at the Fermi level depend much on how the states are smeared and sampled.", "Within 1.5 eV of the Fermi level the density of states, per eV and atom and averaged over about 0.1 eV, is highest (0.61) at the upper end of that range. Within 1.5 eV of the Fermi level it is lowest (0.11) at −0.05 eV."]}, "run_times": {"this_property": ["Our DFT code, r²SCAN single point with density of states (3 atoms, 9×9×9 k-mesh, 17×17×17 k-mesh for the density of states): 9 s on 4 vCPUs (Intel Xeon)."]}}